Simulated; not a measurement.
{"material": "P4/mbm Nb₃B₂(100) on Im-3m Cr(110)", "family": "joints between two conductors", "design": {"substrate": "Cr", "film": "Nb3B2", "fit": 1}, "method": "One abrupt interface between two stoichiometric slabs in vacuum, at 0 K, with the film strained to the substrate. Indices are on the axes of each space group's standard setting. Each crystal was relaxed beforehand in r²SCAN+rVV10 in VASP. The learned potential PET-MAD ranked its faces and endings, and with D3 chose the arrangement, and but for magnetic metals and some other magnets set the film's thinning and inner displacements and each slab's far face, which DFT holds as they are. r²SCAN+rVV10 in our DFT code (PAW, 480 eV, dipole correction) relaxed up to 6 Å on each side of the interface, and the same atoms of each slab alone, for up to three pairs of endings. The values are those of the pair with the highest work of separation less the cost of its two cuts, which is the potential's less what the bare slabs gain in DFT.", "check_against_measurements": {"summary": "The works were compared with published values for 30 pairs. The 6 pairs of solid elements, whose values rest on estimated surface energies, were 0.27 J/m² off (root mean square), but the 24 of a metal on a carbide, nitride or boride, mostly measured as liquid drops and then raised by 28% (the median by which the solid metals' calculated surface energies exceed their liquids' measured surface tensions), were 1.3 J/m² too high on average, and their differences hardly beat predicting none (1.15 against 1.26 J/m²). The work functions of 41 faces, nearly all of elements, were 0.31 eV off, and 0.11 eV too low on average. Works between other compounds, and the distance, are unchecked. About a fifth of the library was added after this comparison: most of its magnets, ordered alloys and semimetals, every crystal of over 24 atoms, and those with Pr, Nd or a noble gas.", "properties": {"work of separation": {"bar": "missed, with an error in a change of 1.18 J/m², against a bar of 0.45 and 1.44 for predicting no change", "least_change_taken_as_resolved": "1.45 J/m²"}, "contact potential": {"bar": "missed, with an error in a change of 0.41 eV, against a bar of 0.30 and 0.82 for predicting no change", "least_change_taken_as_resolved": "0.45 eV"}}}, "warnings": ["r²SCAN makes chromium's moments several times too large, and its real order is a spin-density wave, so these values needn't be real chromium's.", "Chromium's calculated lattice constant is 2.3% over the measured one, so the strains aren't real chromium's.", "Nothing tests how far the two crystals would react in time, or whether this interface could be grown. Other faces, endings or oxygen contents can give very different values."], "substrate": {"formula": "Cr", "space_group": "Im-3m", "lattice_lengths_A": [2.951, 2.951, 2.951], "face": "(110)", "cells_in_the_ending": 1, "outer_planes_before_relaxing": "Cr₂, Cr₂ at 2.1 Å", "space_group_note": "The group is that without the spins. The cell was relaxed in a magnetic order of lower symmetry.", "bare_work_function_eV": 4.79}, "film": {"formula": "Nb3B2", "space_group": "P4/mbm", "lattice_lengths_A": [6.195, 6.195, 3.289], "face": "(100)", "cells_in_the_ending": 1, "outer_planes_before_relaxing": "B, Nb at 0.5 Å, Nb at 1.3 Å, B at 1.8 Å", "on_the_relaxed_bare_face": "each element's outermost atom lies at a depth of 0.0 Å for B and 0.2 Å for Nb", "note": "The lattice lengths are the unstrained crystal's, and the bare levels the strained film's.", "bare_work_function_eV": 4.55}, "fit": "3 cells of Nb₃B₂(100) on 5 of Cr(110), with [01-1] along [1-1-2], in 61.6 Å² and 120 atoms; the film is strained by +3.1% and −2.3% in the plane and +0.2% along its normal", "values": {"work_of_separation_J_per_m2": 4.33, "shortest_distance_across_A": 2.1, "contact_potential_eV": -0.24}, "standard_errors": {}, "definitions": {"work_of_separation_J_per_m2": "The energy to part the interface into two relaxed slabs, with the film still strained.", "shortest_distance_across_A": "The shortest distance between an atom of the substrate and one of the film.", "contact_potential_eV": "The film's work function less the substrate's, on the bare faces that join."}, "search": ["the learned potential PET-MAD, with D3's dispersion, relaxed 30 placings of 3 pairs of endings, and has a work of separation of 5.16 J/m² for this one", "Cr ends, before relaxing and in one cell of its face, in Cr₂, Cr₂ at 2.1 Å", "Nb₃B₂ ends, before relaxing and in one cell of its face, in B, Nb at 0.5 Å, Nb at 1.3 Å, B at 1.8 Å", "the potential has no spin, and was given V in place of Cr", "in the search, magnetic Cr kept its bulk's structure throughout"], "other_endings": ["in the same DFT with Nb₃B₂ ending in Nb, B at 0.5 Å, Nb at 1.1 Å, B at 1.8 Å, which ranks 0.18 J/m² behind: contact potential −0.79 eV and work of separation 3.85 J/m², with a bare work function of 4.00 eV for Nb₃B₂ and B–Cr nearest across (its joined cell's furthest atom, of Cr, moved 0.35 Å)", "in the same DFT with Nb₃B₂ ending in Nb, B at 0.7 Å, Nb at 1.1 Å, Nb at 2.0 Å, which ranks 0.64 J/m² behind: contact potential −1.26 eV and work of separation 3.72 J/m², with a bare work function of 3.52 eV for Nb₃B₂ and Nb–Cr nearest across (its joined cell's furthest atom, of Cr, moved 0.51 Å)"], "bonding": "shortest distance across 2.10 Å (B–Cr, the film's atom first); contacts within 1.17 times their covalent radii and 0.7 Å of both atoms' shortest: B–Cr 13.0 per nm² at 2.10–2.52 Å, Nb–Cr 13.0 per nm² at 2.49–2.93 Å", "magnetism": ["bulk Cr is antiferromagnetic, with 2.7 µB on Cr, which came lowest from 3 collinear starts in VASP's r²SCAN before it was relaxed, by 293 meV for each magnetic atom; longer and non-collinear orders weren't tried, and the real crystal's may differ", "in our DFT code's spheres, which differ from VASP's, its magnetic atoms nearest the interface have 2.2 to 2.7 µB on Cr, against 3.0 µB on Cr at the bare face; inside the slab they have 2.5 µB on Cr", "Cr's cells are counted as magnetic ones, and its slab's moments needn't cancel", "with spins started as in the bulk, the joined cell has 1.5 µB, and its parts 0.0"], "moments_of_the_structures_atoms_bohr_magnetons": [3.01, -3.02, 2.53, -2.53, 2.5, -2.5, 2.48, -2.5, 2.6, -2.36, 2.28, -2.61, 3.02, -3.02, 2.53, -2.53, 2.49, -2.49, 2.47, -2.45, 2.5, -2.28, 2.41, -2.2, 3.02, -3.02, 2.53, -2.53, 2.49, -2.5, 2.48, -2.48, 2.58, -2.36, 2.23, -2.27, 3.02, -3.02, 2.53, -2.53, 2.49, -2.48, 2.47, -2.46, 2.37, -2.37, 2.56, -2.33, 3.02, -3.02, 2.53, -2.53, 2.5, -2.49, 2.49, -2.5, 2.47, -2.51, 2.69, -2.64, -0.02, -0.0, 0.0, -0.0, 0.0, 0.0, 0.0, 0.0, 0.0, 0.0, 0.01, 0.0, -0.0, 0.01, -0.0, 0.0, 0.01, -0.09, -0.07, 0.03, 0.01, -0.0, 0.0, -0.0, 0.0, 0.0, 0.0, -0.0, 0.0, -0.0, -0.0, 0.0, 0.0, 0.0, -0.0, 0.04, 0.0, 0.0, -0.05, 0.05, -0.03, -0.0, 0.0, 0.0, -0.0, 0.0, 0.0, 0.0, -0.0, 0.0, 0.01, 0.0, 0.0, 0.01, 0.0, -0.0, -0.0, 0.11, 0.17, 0.04], "structure": {"cell_A": [[-5.902, 4.173, 0.0], [-2.951, -8.346, 0.0], [0.0, 0.0, 38.4]], "symbols": "Cr Cr Cr Cr Cr Cr Cr Cr Cr Cr Cr Cr Cr Cr Cr Cr Cr Cr Cr Cr Cr Cr Cr Cr Cr Cr Cr Cr Cr Cr Cr Cr Cr Cr Cr Cr Cr Cr Cr Cr Cr Cr Cr Cr Cr Cr Cr Cr Cr Cr Cr Cr Cr Cr Cr Cr Cr Cr Cr Cr Nb B Nb Nb B Nb B Nb Nb B Nb B Nb Nb B Nb B Nb Nb B Nb B Nb Nb B Nb B Nb Nb B Nb B Nb Nb B Nb B Nb Nb B Nb B Nb Nb B Nb B Nb Nb B Nb B Nb Nb B Nb B Nb Nb B", "substrate_atoms": 60, "positions_from_the_learned_potential_A": [[-5.9, -2.09, 7.34], [-4.43, -4.17, 7.34], [-5.9, -4.17, 9.42], [-4.43, -2.09, 9.42], [-5.9, -2.09, 11.51], [-4.43, -4.17, 11.51], [-5.9, -4.17, 13.6], [-4.43, -2.09, 13.6], [-5.9, -2.09, 15.68], [-4.43, -4.17, 15.68], [-5.9, -4.17, 17.77], [-4.43, -2.09, 17.77], [-5.9, 2.09, 7.34], [-4.43, 0.0, 7.34], [-5.9, 0.0, 9.42], [-4.43, 2.09, 9.42], [-5.9, 2.09, 11.51], [-4.43, 0.0, 11.51], [-5.9, 0.0, 13.6], [-4.43, 2.09, 13.6], [-5.9, 2.09, 15.68], [-4.43, 0.0, 15.68], [-5.9, 0.0, 17.77], [-4.43, 2.09, 17.77], [-2.95, -2.09, 7.34], [-1.48, -4.17, 7.34], [-2.95, -4.17, 9.42], [-1.48, -2.09, 9.42], [-2.95, -2.09, 11.51], [-1.48, -4.17, 11.51], [-2.95, -4.17, 13.6], [-1.48, -2.09, 13.6], [-2.95, -2.09, 15.68], [-1.48, -4.17, 15.68], [-2.95, -4.17, 17.77], [-1.48, -2.09, 17.77], [-5.9, -6.26, 7.34], [-1.48, 0.0, 7.34], [-2.95, 0.0, 9.42], [-4.43, -6.26, 9.42], [-5.9, -6.26, 11.51], [-1.48, 0.0, 11.51], [-2.95, 0.0, 13.6], [-4.43, -6.26, 13.6], [-5.9, -6.26, 15.68], [-1.48, 0.0, 15.68], [-2.95, 0.0, 17.77], [-4.43, -6.26, 17.77], [-2.95, -6.26, 7.34], [-7.38, -4.17, 7.34], [0.0, 0.0, 9.42], [-7.38, -2.09, 9.42], [-2.95, -6.26, 11.51], [-7.38, -4.17, 11.51], [0.0, 0.0, 13.6], [-7.38, -2.09, 13.6], [-2.95, -6.26, 15.68], [-7.38, -4.17, 15.68], [0.0, 0.0, 17.77], [-7.38, -2.09, 17.77], [-1.24, 0.03, 31.06], [-5.23, -6.37, 30.25], [-4.66, 2.92, 29.99], [-3.16, 0.13, 29.11], [-6.78, -3.53, 28.73], [-5.63, -5.67, 28.04], [-1.49, 0.46, 27.34], [-8.06, -4.59, 26.92], [-3.64, 0.98, 26.03], [-5.93, -5.09, 25.59], [-1.2, -0.11, 24.94], [-5.32, -6.26, 24.3], [-4.68, 2.97, 23.81], [-3.2, 0.17, 22.98], [-6.78, -3.51, 22.45], [-5.63, -5.67, 21.85], [-1.51, 0.5, 21.32], [-8.01, -4.52, 20.57], [-3.66, 0.84, 19.98], [-5.87, -5.33, 19.54], [-4.19, -1.37, 31.06], [-5.23, 0.58, 30.25], [-1.7, -2.64, 29.99], [-6.11, -1.26, 29.11], [-0.88, -0.75, 28.73], [-5.63, 1.29, 28.04], [-4.44, -0.93, 27.34], [-2.15, -1.8, 26.92], [-6.59, -0.41, 26.03], [-5.93, 1.86, 25.59], [-4.15, -1.5, 24.94], [-5.33, 0.7, 24.29], [-1.72, -2.58, 23.82], [-6.15, -1.22, 22.98], [-0.87, -0.72, 22.45], [-5.64, 1.31, 21.83], [-4.51, -0.91, 21.31], [-2.19, -1.69, 20.63], [-6.68, -0.4, 19.99], [-5.9, 1.83, 19.45], [-7.14, -2.76, 31.06], [-2.28, -4.98, 30.25], [-4.66, -4.03, 29.99], [-3.16, -6.82, 29.11], [-3.83, -2.14, 28.73], [-2.68, -4.28, 28.04], [-7.39, -2.32, 27.34], [-5.1, -3.2, 26.92], [-3.64, -5.98, 26.03], [-2.98, -3.7, 25.59], [-7.1, -2.9, 24.94], [-2.37, -4.87, 24.31], [-4.68, -3.98, 23.83], [-3.19, -6.79, 22.98], [-3.86, -2.1, 22.47], [-2.7, -4.26, 21.89], [-7.41, -2.32, 21.28], [-5.16, -3.14, 20.61], [-3.56, -5.99, 20.0], [-2.99, -3.64, 19.73]], "relaxed_positions_A": [[-5.9, -2.09, 7.34], [-4.43, -4.17, 7.34], [-5.9, -4.17, 9.42], [-4.43, -2.09, 9.42], [-5.9, -2.09, 11.51], [-4.43, -4.17, 11.51], [-5.91, -4.17, 13.6], [-4.42, -2.09, 13.6], [-5.88, -2.08, 15.73], [-4.44, -4.16, 15.68], [-5.88, -4.1, 17.79], [-4.31, -2.08, 18.08], [-5.9, 2.09, 7.34], [-4.43, 0.0, 7.34], [-5.9, 0.0, 9.42], [-4.43, 2.09, 9.42], [-5.9, 2.09, 11.51], [-4.43, 0.0, 11.51], [-5.9, -0.0, 13.59], [-4.43, 2.09, 13.59], [-5.91, 2.1, 15.68], [-4.41, -0.0, 15.67], [-5.77, 0.07, 17.66], [-4.43, 2.21, 17.78], [-2.95, -2.09, 7.34], [-1.48, -4.17, 7.34], [-2.95, -4.17, 9.42], [-1.48, -2.09, 9.42], [-2.95, -2.09, 11.51], [-1.48, -4.17, 11.51], [-2.95, -4.19, 13.6], [-1.48, -2.1, 13.6], [-2.95, -2.13, 15.69], [-1.46, -4.2, 15.67], [-2.92, -4.3, 17.64], [-1.51, -2.23, 17.85], [-5.9, -6.26, 7.34], [-1.48, 0.0, 7.34], [-2.95, 0.0, 9.42], [-4.43, -6.26, 9.42], [-5.9, -6.26, 11.51], [-1.48, 0.0, 11.51], [-2.95, -0.01, 13.59], [-4.43, -6.26, 13.6], [-5.92, -6.24, 15.65], [-1.48, -0.03, 15.67], [-2.92, -0.05, 17.65], [-4.59, -6.28, 17.68], [-2.95, -6.26, 7.34], [-7.38, -4.17, 7.34], [0.0, 0.0, 9.42], [-7.38, -2.09, 9.42], [-2.95, -6.26, 11.51], [-7.38, -4.17, 11.51], [-0.0, -0.0, 13.59], [-7.37, -2.09, 13.6], [-2.96, -6.31, 15.68], [-7.39, -4.16, 15.71], [-0.12, -0.04, 17.89], [-7.41, -2.15, 17.89], [-1.23, 0.05, 31.06], [-5.22, -6.35, 30.25], [-4.64, 2.95, 29.99], [-3.15, 0.16, 29.11], [-6.77, -3.5, 28.73], [-5.62, -5.64, 28.04], [-1.48, 0.49, 27.34], [-8.04, -4.56, 26.92], [-3.62, 1.0, 26.03], [-5.92, -5.06, 25.59], [-1.19, -0.09, 24.94], [-5.31, -6.24, 24.28], [-4.67, 3.0, 23.8], [-3.19, 0.2, 22.98], [-6.79, -3.45, 22.45], [-5.62, -5.66, 21.84], [-1.5, 0.55, 21.27], [-7.99, -4.47, 20.59], [-3.61, 0.84, 19.94], [-5.88, -5.3, 19.52], [-4.18, -1.34, 31.06], [-5.22, 0.61, 30.25], [-1.69, -2.61, 29.99], [-6.1, -1.23, 29.11], [-0.87, -0.72, 28.73], [-5.62, 1.32, 28.04], [-4.43, -0.9, 27.34], [-2.14, -1.78, 26.92], [-6.57, -0.39, 26.03], [-5.92, 1.89, 25.59], [-4.14, -1.48, 24.94], [-5.32, 0.72, 24.28], [-1.72, -2.55, 23.8], [-6.15, -1.19, 22.98], [-0.87, -0.67, 22.43], [-5.63, 1.32, 21.81], [-4.51, -0.86, 21.27], [-2.2, -1.62, 20.64], [-6.69, -0.36, 19.94], [-5.87, 1.86, 19.43], [-7.13, -2.73, 31.06], [-2.26, -4.96, 30.25], [-4.64, -4.0, 29.99], [-3.15, -6.8, 29.11], [-3.82, -2.11, 28.73], [-2.67, -4.25, 28.04], [-7.38, -2.29, 27.34], [-5.09, -3.17, 26.92], [-3.62, -5.95, 26.03], [-2.97, -3.67, 25.59], [-7.09, -2.87, 24.94], [-2.36, -4.84, 24.29], [-4.67, -3.96, 23.81], [-3.18, -6.76, 22.97], [-3.86, -2.06, 22.44], [-2.69, -4.23, 21.84], [-7.41, -2.25, 21.24], [-5.16, -3.11, 20.67], [-3.57, -5.97, 19.95], [-3.04, -3.51, 19.58]], "largest_force_eV_per_A": 0.043}, "run_times": ["structure search with the learned potential PET-MAD and D3 (120 atoms): 145 s on 16 vCPUs (Intel Xeon).", "r²SCAN+rVV10 relaxation of a slab in our DFT code, 8 runs (60 to 120 atoms): 21 to 1,921 s each on 16 vCPUs (AMD EPYC).", "r²SCAN+rVV10 single point of a slab in our DFT code, 3 runs (120 atoms): 463 to 1,073 s each on 60 vCPUs (AMD EPYC, Intel Xeon).", "r²SCAN+rVV10 single point of a slab in our DFT code, 4 runs (60 atoms): 34 to 66 s each on 16 vCPUs (AMD EPYC, Intel Xeon)."]}